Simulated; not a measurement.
{"material": "amorphous Fe₅₆B₂₂P₂₂", "nominal_atomic_percent": {"B": 22.0, "Fe": 56.0, "P": 22.0}, "how_its_cells_were_made": "The learned potential PET-OMat-S 1.0 cooled 4 melts of about 100 atoms (starting temperature 2000 to 2300 K) at 56 to 64 K/ps, with its pressure corrected to DFT's, to 45% of their starting temperature, and then to 300 K in a few ps. VASP, in r²SCAN at one k-point, with collinear spin from a ferromagnetic start, then relaxed each glass's atoms and volume at 0 K. So fast a quench leaves more disorder than a real glass has, and the composition may really crystallise or unmix.", "cell": "Number 1 of 4. One cell's values scatter about the glass's.", "atoms_in_the_cell": {"B": 22, "Fe": 56, "P": 22}, "structure": {"method": "A learned potential's quench, relaxed in r²SCAN by VASP.", "cubic_cell_side_angstrom": 10.232, "positions_angstrom": {"B": [[3.03, 7.23, 0.04], [6.33, 3.14, 4.09], [1.69, 7.13, 1.46], [4.67, 7.93, 0.24], [2.16, 6.41, 8.72], [0.09, 2.2, 3.88], [7.04, 9.16, 7.4], [5.67, 8.03, 6.82], [2.23, 5.52, 2.49], [7.77, 3.94, 3.35], [5.34, 4.24, 5.09], [1.13, 2.14, 2.37], [7.84, 8.42, 10.14], [5.23, 6.44, 7.68], [7.01, 3.49, 0.18], [6.14, 8.9, 0.37], [5.1, 7.09, 3.51], [3.71, 8.29, 3.22], [1.36, 5.52, 4.05], [2.84, 2.21, 2.55], [4.5, 2.04, 1.98], [6.53, 0.77, 7.41]], "Fe": [[6.52, 5.14, 9.26], [3.65, 4.03, 1.78], [6.91, 10.18, 5.53], [8.71, 8.51, 5.84], [1.95, 7.43, 3.48], [9.75, 8.32, 3.26], [3.95, 6.58, 1.83], [6.07, 0.8, 3.37], [3.75, 7.9, 8.41], [10.22, 5.9, 8.83], [3.57, 5.34, 4.14], [4.85, 9.88, 7.1], [9.92, 0.58, 2.47], [3.83, 2.97, 7.99], [7.05, 7.84, 3.83], [0.18, 5.8, 2.39], [6.42, 2.91, 2.05], [9.46, 3.2, 2.24], [2.97, 8.9, 1.28], [1.87, 1.13, 4.12], [8.76, 3.75, 9.54], [5.53, 6.38, 5.5], [6.16, 7.87, 8.86], [5.96, 5.19, 3.28], [9.49, 9.91, 10.05], [8.65, 0.4, 7.47], [5.45, 0.61, 0.83], [7.37, 6.5, 7.22], [9.82, 0.57, 5.32], [4.08, 5.52, 9.38], [1.45, 7.72, 7.2], [4.98, 3.03, 10.14], [0.04, 6.52, 5.16], [2.75, 9.35, 5.37], [0.51, 2.11, 0.35], [7.96, 4.92, 1.44], [8.17, 2.01, 4.02], [1.81, 3.59, 3.74], [7.45, 4.19, 5.48], [9.76, 4.25, 4.51], [6.61, 6.98, 1.1], [8.78, 8.2, 8.3], [7.76, 9.29, 1.72], [5.57, 4.43, 7.21], [5.06, 8.78, 4.82], [3.0, 1.53, 0.57], [5.65, 2.22, 6.06], [4.31, 2.77, 3.92], [3.75, 0.25, 2.95], [5.36, 8.77, 2.23], [1.87, 5.54, 0.33], [9.61, 7.43, 0.7], [1.24, 8.16, 9.66], [6.84, 2.59, 8.43], [7.11, 0.01, 9.35], [3.35, 5.69, 7.01]], "P": [[1.08, 5.52, 6.87], [3.43, 3.7, 5.83], [8.18, 4.45, 7.61], [7.86, 1.25, 1.6], [8.23, 9.89, 3.8], [1.26, 10.21, 0.63], [8.07, 6.31, 5.11], [0.72, 8.58, 5.23], [3.37, 7.21, 5.39], [0.09, 4.41, 0.56], [2.6, 3.56, 9.88], [8.38, 6.75, 2.52], [2.57, 9.74, 7.65], [7.9, 2.03, 6.21], [8.97, 1.7, 9.19], [0.94, 2.56, 5.67], [0.29, 9.55, 7.9], [5.03, 1.1, 8.85], [4.32, 0.74, 5.09], [5.57, 4.97, 1.06], [8.13, 6.47, 9.51], [1.52, 9.57, 2.93]]}}, "density": {"method": "The volume that VASP's r²SCAN gave after the learned potential's quench.", "known_error": "Against 31 measured amorphous metals it was 3% high on average, and its root-mean-square error in a change was 9%.", "g_per_cm3": 6.27}}